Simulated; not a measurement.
{"formula": "La5AuSn2", "space_group": "Pbam", "property": "relaxed structure and formation energy", "method": {"name": "r²SCAN", "program": "our DFT code", "known_error": "On alloys and other crystals with few anions or none in our tests, it missed measured formation enthalpies by 0.05 eV per atom and volumes by 1.5% on average. Its competing phases and elements may have used any of our builds. Put on one zero, their energies agreed within 0.13 meV per atom in nine of ten, but about one magnetic run in fifty ended in another state."}, "notes": ["A learned potential took the relaxation's first steps, and DFT finished it. No distortion of lower symmetry was looked for, except any that an order of spins or orbitals brings, so the crystal may be unstable against one.", "The values with spin–orbit coupling rest on a further run, with no atom moved. All the others leave it out. In our tests on six compounds, our DFT code and VASP differed by 0.01 eV per atom on average in the coupling's effect on the formation energy.", "The hull is built from a list of measured and predicted phases of these elements, in the same method. Most of those were relaxed by a learned potential and then loosely by DFT, which in a few left the potential's cell as it was.", "In our tests the cohesive energies of 22 transition metals missed by 0.4 eV per atom on average, and a compound carries its elements' errors in proportion.", "The states at the Fermi level are averaged over about 0.1 eV.", "A label such as La1 counts that element's sites, in the structure's order.", "The formation energy is relative to double hcp La, fcc Au and grey Sn.", "r²SCAN puts grey tin, the reference for Sn, about 0.1 eV per atom too far below white tin, the metal (against the real difference in Mehl et al., arXiv:2010.07168). So a metal's formation energy can be about 0.1 eV too high for each Sn atom, as our fit to measured intermetallics also finds, with a wide scatter. That changes its energy above the hull only where elemental Sn is a competing phase."], "values": {"formation_energy_eV_per_atom": -0.788, "energy_above_hull_meV_per_atom": 12, "cohesive_energy_eV_per_atom": 4.49, "band_gap_eV": 0.0, "states_at_fermi_level_per_eV_per_atom": 0.61, "unenhanced_sommerfeld_coefficient_mJ_per_K2_per_mol_of_atoms": 1.45, "density_g_per_cm3": 7.06, "volume_Å3_per_atom": 33.21, "magnetic_order": "none", "formation_energy_with_spin_orbit_eV_per_atom": -0.801, "band_gap_with_spin_orbit_eV": 0.0, "states_at_fermi_level_with_spin_orbit_per_eV_per_atom": 0.61, "dimensions_of_bonding": 3, "is_polar": false, "nearest_neighbours_Å": {"La–Au": 3.02, "La–Sn": 3.35}, "neighbours": {"La1": "4 Sn at 3.35 Å and 8 La (4 at 3.68, 2 at 3.92 and 2 at 4.01 Å)", "La2": "1 Au at 3.11 Å, 4 Sn (2 at 3.40 and 2 at 3.42 Å) and 4 La (1 at 3.92, 2 at 3.96 and 1 at 4.01 Å)", "La3": "2 Au at 3.02 Å (108° apart), 3 Sn (1 at 3.47, 1 at 3.57 and 1 at 3.69 Å) and 5 La (1 at 3.57, 2 at 3.68 and 2 at 3.96 Å)", "Au": "6 La (4 at 3.02 and 2 at 3.11 Å) [octahedron, angles 72 to 108°]", "Sn": "9 La at 3.35 to 3.69 Å"}, "lowest_mixture_of_other_formulas": [{"formula": "La5Sn3", "space_group": "P6_3/mcm", "share_of_atoms": 0.667, "formation_energy_eV_per_atom": -0.832, "structure_is_from": "the Materials Project"}, {"formula": "La2Au", "space_group": "Pnma", "share_of_atoms": 0.25, "formation_energy_eV_per_atom": -0.632, "structure_is_from": "the Materials Project"}, {"formula": "LaAu", "space_group": "Cmcm", "share_of_atoms": 0.083, "formation_energy_eV_per_atom": -0.9, "structure_is_from": "the Materials Project"}], "energy_above_that_mixture_meV_per_atom": 0}, "structure": {"cell": {"a": 8.362, "b": 13.019, "c": 4.881}, "sites": [["La", "2a", 0, 0, 0], ["La", "4g", 0.1579, 0.2837, 0], ["La", "4h", 0.1873, 0.5655, 0.5], ["Au", "2c", 0, 0.5, 0], ["Sn", "4h", 0.0689, 0.8292, 0.5]], "relaxed_in": "r²SCAN", "before_relaxation": {"source": "a calculated one from the Alexandria database", "space_group": "Pbam", "cell": {"a": 8.282, "b": 12.94, "c": 4.916}, "sites": [["La", "2a", 0, 0, 0], ["La", "4g", 0.1582, 0.2821, 0], ["La", "4h", 0.1892, 0.5664, 0.5], ["Au", "2c", 0, 0.5, 0], ["Sn", "4h", 0.0705, 0.8292, 0.5]]}}, "notes_on_the_results": {"notes": ["The crystal lies 12 meV per atom above another structure of this formula, one built by analogy with a form of La₅CoSn₂, in space group Pnma. That structure has a formation energy of −0.799 eV per atom and 33.1 Å³ per atom, and is listed with 32 atoms in its primitive cell. On its own mesh of k-points, that structure's gap is zero in r²SCAN.", "No lower state came from starting with parallel spins."]}, "run_times": {"relaxation_and_ground_state": ["The learned potential PET-MAD, first guess at the structure, which DFT may not use (16 atoms): 16 s on 4 vCPUs (AMD EPYC).", "Our DFT code, r²SCAN single point, 5 runs (16 atoms): from 36 s (60 k-points, spin-polarised, light settings) to 91 s (180 k-points) on 4 vCPUs (Intel Xeon), summing to 4.4 min.", "Our DFT code, r²SCAN relaxation (16 atoms, 72 k-points, 7 steps): 62 s on 4 vCPUs (AMD EPYC).", "Our DFT code, r²SCAN single point with band energies (16 atoms, 96 k-points, bands at 102 k-points): 78 s on 4 vCPUs (AMD EPYC 9R45).", "Our DFT code, r²SCAN single point with density of states (16 atoms, 54 k-points, 432-point k-mesh for the density of states): 2.8 min on 4 vCPUs (Intel Xeon Platinum 8488C).", "Our DFT code, r²SCAN+SOC single point with density of states (16 atoms, 54 k-points, 432-point k-mesh for the density of states): 2.4 min on 16 vCPUs (AMD EPYC).", "Together these used 77 vCPU-minutes."]}}